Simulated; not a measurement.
{"formula": "TiW3N4", "space_group": "Pm-3m", "property": "thermal expansion", "method": {"name": "harmonic phonons by finite displacements in r²SCAN", "program": "Our DFT code for the forces and phonopy 4.13 for the interpolation, with our own scripts for the force constants and sums", "known_error": "In our tests of r²SCAN, 11 of 136 crystals with a measured structure had an imaginary mode, and in 7 crystals whose lowest mode was at 20i to 73i cm⁻¹, VASP's lay within 9 cm⁻¹ of it."}, "notes": ["The electrons are smeared by 0.15 eV, which weakens any anomaly that comes from the Fermi surface.", "In a metal an imaginary mode can depend on the functional: in our test on a compound without moments, one of about 70i cm⁻¹ in r²SCAN was a real 75 in PBEsol.", "The k-points can move a metal's low modes far: in our tests a denser mesh raised one by half in one metal, and made a large imaginary one real in another.", "The values leave out spin–orbit coupling."], "caution": "Some of these results are doubtful; see the notes after them.", "structure": {"cell": {"a": 4.305}, "sites": [["Ti", "1a", 0, 0, 0], ["W", "3c", 0, 0.5, 0.5], ["N", "1b", 0.5, 0.5, 0.5], ["N", "3d", 0.5, 0, 0]], "relaxed_in": "r²SCAN", "starting_structure": "an ordered model of a disordered alloy, made by putting other elements into a structure from the Materials Project or the Crystallography Open Database and relaxing it with the learned potential PET-OMat"}, "values": {"mean_linear_expansion_at_300_K_1e-6_per_K": null}, "ground_state": {"method": "r²SCAN", "program": "our DFT code", "energy_above_hull_meV_per_atom": 534, "magnetic_order": "none"}, "notes_on_the_results": {"notes": ["No expansion was calculated, since the quasi-harmonic approximation needs every phonon to be real.", "The imaginary modes weren't calculated again with more k-points, although too few can make one where the bands are steep.", "There are imaginary modes at 4 of the 5 wavevectors that were calculated. The lowest calculated mode is 367i cm⁻¹ at Γ. It has 51% of its kinetic energy on W and 49% on N. N moves furthest. So the crystal, as calculated, would distort at 0 K."]}, "run_times": {"this_property": ["Our DFT code, r²SCAN single point (8 atoms, 1,024 k-points): 10 s on 4 vCPUs (AMD EPYC).", "Our DFT code, r²SCAN single point, 13 runs: from 12 s (8 atoms, 1,024 k-points) to 71 s (32 atoms, 256 k-points) on 16 vCPUs (AMD EPYC), summing to 7.7 min.", "phonopy, phonon spectrum and thermal properties from given force constants (8 atoms): 2 s on 4 vCPUs (AMD EPYC).", "phonopy, phonon density of states from given force constants (8 atoms): 2 s on 4 vCPUs (AMD EPYC).", "Together these used 2.1 vCPU-hours."]}}